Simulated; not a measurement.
{"formula": "SrPd2Ga3", "space_group": "P6/mmm", "property": "electric field gradients and quadrupole couplings", "method": {"name": "r²SCAN", "program": "our DFT code", "known_error": "In our tests on 74 crystals, 83 quadrupole couplings of various elements lay typically 10% from the measured ones, and within 25% four times in five, though small ones can be far off."}, "notes": ["The gradients are for atoms at rest. Vzz is the tensor's principal value of largest size. A coupling is the size of eQVzz/h, for the isotope's tabulated quadrupole moment Q (Stone, IAEA, INDC(NDS)-0833, 2021).", "The gradient at Pd is what is left of large parts that cancel. In our repeats of gradients over 0.3 × 10²¹ V/m² that passed our other checks, our DFT code's and VASP's sizes differed by over a quarter at 3 of 36 sites of Pd and 12 of 55 of Pt."], "caution": "Some of these results are doubtful; see the notes after them.", "structure": {"cell": {"a": 5.52, "c": 4.229}, "sites": [["Sr", "1a", 0, 0, 0], ["Pd", "2c", "1/3", "2/3", 0], ["Ga", "3g", 0.5, 0, 0.5]], "relaxed_in": "r²SCAN", "starting_structure": "a calculated one from the Alexandria database"}, "values": {"sites": {"Sr": {"Vzz_1e21_V_per_m2": 6.51, "asymmetry": 0.0, "isotope": "87Sr", "quadrupole_coupling_size_MHz": 48.0, "highest_NQR_line_MHz": 8.0}, "Pd": {"Vzz_1e21_V_per_m2": -1.22, "asymmetry": 0.0, "isotope": "105Pd", "quadrupole_coupling_size_MHz": 19.4, "highest_NQR_line_MHz": 5.82}, "Ga": {"Vzz_1e21_V_per_m2": -7.12, "asymmetry": 0.33, "Vzz_axis": "along c", "isotope": "69Ga", "quadrupole_coupling_size_MHz": 29.5, "highest_NQR_line_MHz": 15.0}}}, "ground_state": {"method": "r²SCAN", "program": "our DFT code", "energy_above_hull_meV_per_atom": 61, "magnetic_order": "none"}, "notes_on_the_results": {"notes": ["By Löwdin's projections, Ga's p orbital along the axis of Vzz holds 0.85 electrons, and the two across it 0.69 each on average. These counts move charge from anions to cations, so they compare only between sites with like neighbours, and to about 0.03 electron. In our tests an imbalance of under 0.2 electron followed the gradient poorly.", "At Sr and Pd, a coarser mesh of k-points may change the gradient by up to a quarter, or by 0.04 × 10²¹ V/m² where it is small.", "The remaining notes are on the crystal's structure and ground state.", "Another structure of this formula, one from Alexandria in space group Cmcm, lies 33 meV per atom below the crystal."]}, "run_times": {"this_property": ["Our DFT code, r²SCAN single point with electric field gradients, 2 runs (6 atoms): 31 s (2,160 k-points) and 39 s (4,275 k-points) on 4 vCPUs (Intel Xeon).", "Our DFT code, r²SCAN single point (6 atoms, 972 k-points): 18 s on 4 vCPUs (Intel Xeon).", "Together these used 5.9 vCPU-minutes."]}}